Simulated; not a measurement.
{"formula": "La2Mn2O3Se2", "space_group": "I4/mmm", "property": "surface energy and band edges", "of": {"face": "(1 0 1)", "terminations": ["La, with O at 0.25 Å beneath it as cut", "MnO, with La at 0.75 Å beneath it as cut"]}, "method": {"name": "r²SCAN on a slab, with HSE06 for the band edges that are marked so", "program": "dft", "known_error": "Magnets with a gap are untested, and on ten faces of other crystals ionisation energies were on average 0.8 eV too low in r²SCAN and 0.4 eV off in HSE06, and up to 1.7 and 1.1 too low."}, "notes": ["The slab was started in the crystal's magnetic order, and no other was tried at the face.", "The moments are sizes, for each element's outermost atoms, however deep those lie. Each is within a sphere whose radius is about 0.4 of its atom's shortest bond, so a change in that bond at the face changes the value by that alone.", "The cut breaks 9.9 La–Se (3.36 Å), 5.0 La–O (2.39 Å), 5.0 Mn–Se (2.80 Å) and 2.5 Mn–O (2.05 Å) bonds per nm², besides 5.0 Mn–Mn (2.91 Å) contacts, for the two new faces together.", "The slab's two sides differ, so its energy and stress are their means, and any pair of numbers is in the order of the terminations.", "The slab's atoms weren't shaken in DFT, so any distortion that orders the orbitals at the face may have been missed. In our tests with a U on six faces whose ions have a choice of orbitals, shaking lowered two surface energies, by 12 and 23%.", "The slab is bare and stoichiometric. A learned potential (PET-OMat) chose its cut and starting positions, from which r²SCAN relaxed it, with its middle held. A reconstruction may have been missed.", "The remaining notes are on the crystal's structure and ground state.", "r²SCAN can choose the wrong magnetic order, or give one to a crystal that really has none."], "caution": "Some of these results are doubtful; see the notes after them.", "structure": {"cell": {"a": 4.11, "c": 19.154}, "sites": [["La", "4e", 0, 0, 0.1867], ["Mn", "4c", 0, 0.5, 0], ["O", "2a", 0, 0, 0], ["O", "4d", 0, 0.5, 0.25], ["Se", "4e", 0, 0, 0.401]], "relaxed_in": "r²SCAN", "starting_structure": "a calculated one from the Materials Project", "slab": {"atoms": 45, "thickness_A": 20.1, "surface_cell": {"a": 4.11, "b": 10.01, "gamma": 101.8}}}, "values": {"mean_surface_energy_J_per_m2": 0.9, "ionisation_energy_eV": [2.89, 3.22], "electron_affinity_eV": [1.58, 1.91], "ionisation_energy_hse06_eV": [3.55, 3.76], "electron_affinity_hse06_eV": [1.04, 1.26], "mean_tensile_surface_stress_averaged_over_directions_N_per_m": 1.2, "outer_atoms_move_out_from_slab_middle_A": [{"La": -0.21}, {"O": -0.24, "Mn": -0.31}], "moment_within_spheres_of_topmost_atoms_μB": [{"Mn": 3.92}, {"Mn": 3.92}], "their_moment_within_spheres_in_the_crystal_μB": [{"Mn": 3.92}, {"Mn": 3.92}]}, "ground_state": {"method": "r²SCAN", "program": "dft", "energy_above_hull_meV_per_atom": 0, "magnetic_order": "antiferromagnetic"}, "notes_on_the_results": {"notes": ["Another cut of this face gives 0.9 J/m².", "Another cut of this face, which the learned potential puts about as low or lower, wasn't calculated to the end or failed a check.", "The remaining notes are on the crystal's structure and ground state.", "Without a U, the gap in r²SCAN of a compound with moments on an open d shell can be several times too narrow."]}, "run_times": {"this_property": ["The learned potential PET-OMat, first guess at the structure, which DFT may not use (9 atoms): 11 s on 4 vCPUs (AMD EPYC).", "The learned potential PET-OMat, screening and relaxations of candidate slabs, 4 runs (at most 96 atoms): from 58 s (1 face) to 7.7 min (12 faces) on 16 vCPUs (AMD EPYC), summing to 12 min.", "r²SCAN single point, 22 runs (spin-polarised): from 6 s (18 atoms, 48 k-points) to 4.4 min (18 atoms, 714 k-points) on 16 vCPUs, summing to 28 min.", "r²SCAN single point, 5 runs (spin-polarised): from 17 s (9 atoms, 70 k-points) to 33 s (18 atoms, 60 k-points) on 4 vCPUs (Intel Xeon), summing to 2.0 min.", "r²SCAN single point (90 atoms, 42 k-points, spin-polarised, cell with vacuum): 20 min on 32 vCPUs (Intel Xeon).", "r²SCAN relaxation in a fixed cell, 10 runs (spin-polarised, cell with vacuum): from 21 s (36 atoms, 9 k-points, 4 steps) to 3.2 min (54 atoms, 16 k-points, 4 steps) on 16 vCPUs, summing to 17 min.", "r²SCAN single point with band energies, 5 runs (spin-polarised, cell with vacuum): from 2.1 min (54 atoms, 25 k-points, bands at 38 k-points) to 8.2 min (90 atoms, 10 k-points, bands at 15 k-points) on 16 vCPUs, summing to 24 min.", "r²SCAN single point with band energies (9 atoms, 75 k-points, bands at 1 k-point, spin-polarised): 10 s on 4 vCPUs (Intel Xeon).", "HSE06 single point with band energies (9 atoms, 75 k-points, bands at 5 k-points, spin-polarised): 59 s on 16 vCPUs (Intel Xeon).", "HSE06 single point, 5 runs (spin-polarised, cell with vacuum): from 2.3 min (54 atoms, 3 k-points) to 5.5 min (36 atoms, 9 k-points) on 16 vCPUs, summing to 19 min.", "Together these used 38 vCPU-hours.", "These runs were for 6 cuts of its faces together."]}}